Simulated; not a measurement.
{"formula": "Ag4Zn3Ga", "space_group": "P4/mmm", "property": "electric field gradients and quadrupole couplings", "method": {"name": "r²SCAN", "program": "dft", "known_error": "In our tests on 74 crystals, 83 quadrupole couplings of various elements lay typically 10% from the measured ones, and within 25% four times in five, though small ones can be far off."}, "notes": ["The gradients are for atoms at rest. Vzz is the tensor's principal value of largest size. A coupling is the size of eQVzz/h, for the isotope's tabulated quadrupole moment Q (Stone, IAEA, INDC(NDS)-0833, 2021). A site's number counts its element's sites in the structure's order."], "caution": "Some of these results are doubtful; see the notes after them.", "values": {"sites": {"Ag1": {"Vzz_1e21_V_per_m2": 1.45, "asymmetry": 0.0}, "Ag2": {"Vzz_1e21_V_per_m2": 1.25, "asymmetry": 0.0}, "Zn1": {"Vzz_1e21_V_per_m2": 0.12, "asymmetry": 0.0, "isotope": "67Zn", "quadrupole_coupling_size_MHz": 0.349, "highest_NQR_line_MHz": 0.105}, "Zn2": {"Vzz_1e21_V_per_m2": 1.05, "asymmetry": 0.0, "isotope": "67Zn", "quadrupole_coupling_size_MHz": 3.09, "highest_NQR_line_MHz": 0.927}, "Ga": {"Vzz_1e21_V_per_m2": -1.41, "asymmetry": 0.0, "Vzz_axis": "along c", "isotope": "69Ga", "quadrupole_coupling_size_MHz": 5.83, "highest_NQR_line_MHz": 2.91}}}, "structure": {"cell": {"a": 3.074, "c": 13.43}, "sites": [["Ag", "2g", 0, 0, 0.1222], ["Ag", "2g", 0, 0, 0.3662], ["Zn", "1c", 0.5, 0.5, 0], ["Zn", "2h", 0.5, 0.5, 0.2427], ["Ga", "1d", 0.5, 0.5, 0.5]], "relaxed_in": "r²SCAN", "starting_structure": "a calculated one from the Alexandria database"}, "ground_state": {"method": "r²SCAN", "program": "dft", "energy_above_hull_meV_per_atom": 44, "magnetic_order": "none"}, "notes_on_the_results": {"notes": ["At Ga, a coarser mesh of k-points changes the gradient by 16%.", "By Löwdin's projections, Ga's p orbital along the axis of Vzz holds 1.00 electrons, and the two across it 0.78 each on average. These counts move charge from anions to cations, so they compare only between sites with like neighbours, and to about 0.03 electron. In our tests such counts followed large changes of a gradient, but not always those of about 10%.", "At Ag1, Ag2, Zn1 and Zn2, a coarser mesh of k-points may change the gradient by up to a quarter, or by 0.04 × 10²¹ V/m² where it is small."]}, "run_times": {"this_property": ["r²SCAN single point with electric field gradients (8 atoms, 3,136 k-points): 23 s on 16 vCPUs (AMD EPYC).", "r²SCAN single point with electric field gradients (8 atoms, 1,452 k-points): 28 s on 4 vCPUs (AMD EPYC).", "r²SCAN single point (8 atoms, 676 k-points): 21 s on 4 vCPUs (AMD EPYC).", "Together these used 9.4 vCPU-minutes."]}}